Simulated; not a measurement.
{"material": "amorphous Ge₅₀Pb₃₆Al₁₄ oxide", "family": "optical oxide films and glasses", "design": {"base": "Ge", "second": "Al", "second_percent": 14, "third": "Pb", "third_percent": 36, "fourth": null, "fourth_percent": 0}, "nominal_atomic_percent": {"Al": 5.45, "Ge": 19.46, "O": 61.09, "Pb": 14.01}, "method": "One cell of this glass, which learned potentials quenched from the melt and DFT then relaxed. One cell's values scatter about the glass's. Springs kept the hot anions from pairing. So fast a quench leaves more disorder than a real glass has, and the composition may really crystallise or unmix. VASP then calculated the cells in r²SCAN+rVV10 at one k-point, without spin. A cell counts as relaxed if no force is over 0.15 eV/Å. A learned potential proposes how the ions follow a strain or a field, and directions in which it slides are pinned. That can leave one cell's modulus a fifth too high. The moduli are Voigt's averages, an upper bound. Neighbours are counted within 1.32 times the cation's usual distance to its three nearest anions, and their means are over the cations. The mean bond length averages each kind of bond's median. The formation energy is from the elements' crystals and molecules, whose runs had their own cutoff and k-meshes, with no correction. The electrons' responses are plain r²SCAN's. The spectrum is of independent electrons on a finer mesh, with the empty bands raised by HSE06's shift. Tauc's line is fitted where α is 30,000 to 200,000 per cm, and no gap is given where it ends well below the cells' lowest transitions. The index is at 633 nm, from ε∞ in a finite field, with that spectrum's dispersion.", "check_against_measurements": {"summary": "Against measurements on dense films and bulk glasses of oxides and oxynitrides, this method's mean error, and its root-mean-square error in a change, were: density 1% low and 5% (45 cases); Young's modulus 18% low and 21% (29 cases); index 1% high and 3% (34 cases); dielectric constant κ 3% low and 37% (76 cases); Tauc gap 13% low and 23% (31 cases, and 1 with no value). Over amorphous materials of all sorts, they were 1% high and 2% for 50 bond lengths, and 1% high and 13% for 53 coordination numbers. No formation energy or thermal conductivity was compared.", "properties": {"density": {"bar": "met", "least_change_taken_as_resolved": "12%"}, "Young's modulus": {"bar": "missed, with an error in a change of 21% (23% among films), against a bar of 11% and 64% for predicting no change", "least_change_taken_as_resolved": "26%"}, "refractive index": {"bar": "missed, with an error in a change of 4.1% among films, against a bar of 3.5% and 19% for predicting no change", "least_change_taken_as_resolved": "7%"}, "dielectric constant κ": {"bar": "missed, with an error in a change of 37% (45% among films), against a bar of 15% and 90% for predicting no change", "least_change_taken_as_resolved": "57%"}, "Tauc gap": {"bar": "missed, with an error in a change of 23%, against a bar of 9% and 39% for predicting no change", "least_change_taken_as_resolved": "26%"}, "mean bond length": {"bar": "missed, with an error in a change of 2.7% among films, against a bar of 2% and 22% for predicting no change", "least_change_taken_as_resolved": "4%"}, "mean coordination number": {"bar": "missed, with an error in a change of 13% (15% among films), against a bar of 10% and 69% for predicting no change", "least_change_taken_as_resolved": "17%"}}}, "atoms_in_the_cell": {"Al": 4, "Ge": 20, "O": 60, "Pb": 14}, "density_g_per_cm3": 5.793, "youngs_modulus_gpa": 41.919, "mean_coordination": 4.553, "mean_bond_length_angstrom": 2.069, "formation_energy_ev_per_atom": -1.802, "static_dielectric_constant": 11.654, "refractive_index": 1.962, "tauc_gap_ev": 4.06, "bulk_modulus_gpa": 34.045, "shear_modulus_gpa": 16.188, "electronic_dielectric_constant": 3.691, "hse06_gap_between_levels_at_gamma_ev": 3.999, "failures": [], "structure_from_the_learned_potential": {"cubic_cell_side_angstrom": 11.647, "positions_angstrom": {"Al": [[2.222, 2.234, 5.738], [3.642, 4.756, 6.84], [7.213, 8.68, 1.168], [11.307, 0.973, 1.007]], "Ge": [[0.071, 1.68, 3.514], [7.712, 1.68, 1.635], [7.821, 6.807, 3.598], [10.914, 7.365, 4.677], [5.33, 2.077, 6.263], [0.255, 0.07, 5.928], [9.252, 10.844, 2.392], [9.251, 7.823, 7.294], [3.944, 7.874, 6.651], [5.346, 1.351, 9.273], [0.435, 10.042, 3.327], [6.705, 8.926, 5.838], [3.381, 3.838, 9.772], [11.262, 9.957, 8.39], [8.077, 2.646, 8.695], [1.088, 3.415, 0.04], [9.686, 3.157, 11.321], [8.124, 7.113, 10.46], [1.711, 8.541, 0.653], [3.199, 5.708, 0.577]], "O": [[1.838, 4.631, 1.116], [5.697, 8.105, 7.025], [10.934, 2.408, 2.172], [6.569, 2.557, 9.694], [8.482, 3.158, 0.961], [7.882, 3.733, 7.355], [11.106, 4.161, 11.638], [7.701, 5.083, 3.949], [6.628, 2.022, 5.116], [10.783, 7.905, 6.335], [8.631, 0.806, 2.893], [4.605, 5.776, 1.675], [8.25, 9.169, 6.613], [8.607, 1.075, 8.231], [9.061, 3.634, 9.774], [0.472, 8.246, 3.791], [10.845, 1.173, 4.981], [0.484, 0.236, 2.574], [6.47, 6.439, 10.432], [3.807, 2.215, 9.249], [1.468, 9.743, 1.916], [1.458, 2.544, 4.144], [10.236, 11.096, 0.961], [1.373, 1.096, 6.751], [1.261, 9.407, 8.41], [4.119, 4.253, 11.308], [8.028, 8.669, 11.255], [7.198, 7.068, 1.967], [3.525, 9.024, 5.451], [11.397, 5.665, 4.73], [7.304, 0.464, 0.448], [3.114, 6.682, 10.753], [5.062, 3.77, 6.56], [5.134, 11.539, 10.151], [3.827, 1.49, 5.522], [5.502, 9.108, 0.978], [6.2, 10.521, 5.385], [6.211, 2.356, 2.17], [1.211, 10.735, 4.808], [11.318, 11.054, 9.759], [9.47, 7.368, 3.63], [8.563, 6.398, 6.334], [2.285, 3.921, 6.157], [3.364, 7.869, 8.27], [2.699, 9.458, 11.169], [6.656, 7.792, 4.485], [3.707, 6.266, 5.946], [3.601, 5.013, 8.54], [10.038, 8.759, 8.658], [7.919, 9.78, 2.287], [8.349, 7.018, 8.709], [2.519, 7.228, 1.569], [10.248, 1.527, 11.253], [1.187, 1.713, 0.329], [0.373, 7.784, 11.462], [10.781, 10.862, 6.925], [10.321, 10.214, 3.637], [9.136, 6.047, 11.366], [5.697, 0.976, 7.574], [1.652, 3.792, 10.068]], "Pb": [[4.505, 7.816, 2.683], [6.689, 5.702, 7.761], [1.409, 7.112, 9.141], [8.24, 0.309, 6.001], [5.772, 3.781, 3.762], [4.104, 10.885, 4.494], [4.692, 8.309, 10.173], [1.995, 11.193, 9.798], [5.141, 11.441, 0.74], [6.402, 4.821, 0.401], [9.302, 4.395, 5.568], [1.793, 5.063, 4.126], [10.811, 6.322, 1.094], [9.067, 11.221, 10.452]]}}, "structure_relaxed_by_dft": {"cubic_cell_side_angstrom": 11.583, "positions_angstrom": {"Al": [[2.217, 2.239, 5.729], [3.63, 4.763, 6.789], [7.153, 8.609, 1.167], [11.224, 0.95, 0.98]], "Ge": [[0.074, 1.692, 3.486], [7.619, 1.658, 1.646], [7.779, 6.747, 3.59], [10.87, 7.308, 4.645], [5.336, 2.071, 6.221], [0.255, 0.089, 5.911], [9.198, 10.767, 2.399], [9.217, 7.762, 7.244], [3.912, 7.872, 6.614], [5.316, 1.322, 9.222], [0.467, 9.997, 3.312], [6.665, 8.903, 5.791], [3.376, 3.835, 9.702], [11.189, 9.931, 8.369], [8.043, 2.626, 8.657], [1.082, 3.375, 0.031], [9.606, 3.175, 11.285], [8.101, 7.028, 10.396], [1.74, 8.505, 0.641], [3.189, 5.658, 0.6]], "O": [[1.844, 4.549, 1.145], [5.662, 8.123, 7.016], [10.88, 2.411, 2.132], [6.539, 2.52, 9.674], [8.407, 3.148, 1.001], [7.817, 3.692, 7.299], [11.052, 4.155, 11.578], [7.642, 5.016, 3.911], [6.618, 2.018, 5.055], [10.77, 7.826, 6.317], [8.569, 0.797, 2.9], [4.581, 5.709, 1.724], [8.223, 9.118, 6.557], [8.597, 1.056, 8.206], [8.984, 3.662, 9.736], [0.497, 8.2, 3.764], [10.778, 1.198, 4.96], [0.48, 0.235, 2.553], [6.442, 6.356, 10.322], [3.783, 2.209, 9.147], [1.553, 9.701, 1.932], [1.48, 2.528, 4.12], [10.178, 11.006, 0.957], [1.365, 1.115, 6.755], [1.256, 9.388, 8.357], [4.102, 4.21, 11.255], [7.956, 8.595, 11.178], [7.165, 7.0, 1.949], [3.513, 9.028, 5.408], [11.34, 5.599, 4.66], [7.228, 0.435, 0.455], [3.091, 6.645, 10.713], [5.045, 3.765, 6.51], [5.066, 11.439, 10.091], [3.815, 1.485, 5.5], [5.443, 9.036, 1.006], [6.181, 10.498, 5.298], [6.103, 2.332, 2.154], [1.239, 10.709, 4.793], [11.242, 11.025, 9.744], [9.432, 7.326, 3.58], [8.521, 6.372, 6.223], [2.272, 3.925, 6.133], [3.32, 7.845, 8.234], [2.721, 9.437, 11.095], [6.59, 7.729, 4.463], [3.714, 6.264, 5.888], [3.625, 5.025, 8.488], [9.961, 8.73, 8.62], [7.872, 9.693, 2.295], [8.405, 6.87, 8.654], [2.474, 7.155, 1.582], [10.136, 1.528, 11.2], [1.17, 1.655, 0.271], [0.361, 7.793, 11.399], [10.699, 10.815, 6.89], [10.282, 10.154, 3.647], [9.085, 5.978, 11.363], [5.701, 0.953, 7.526], [1.641, 3.787, 9.994]], "Pb": [[4.446, 7.762, 2.748], [6.645, 5.67, 7.699], [1.354, 7.098, 9.099], [8.219, 0.316, 5.924], [5.666, 3.796, 3.725], [4.061, 10.888, 4.42], [4.686, 8.271, 10.099], [1.995, 11.208, 9.739], [5.043, 11.348, 0.759], [6.388, 4.774, 0.409], [9.25, 4.322, 5.506], [1.815, 5.038, 4.055], [10.779, 6.315, 1.141], [8.963, 11.141, 10.385]]}}, "run_times": ["melt and quench on the learned potential PET-MAD-S 1.6 (with VASP's single points, to correct its pressure), 6 runs (98 to 103 atoms): 6,517 to 15,951 s each on 4 vCPUs (AMD EPYC).", "r²SCAN+rVV10 relaxation in VASP, 6 runs (98 to 103 atoms): 1,005 to 1,783 s each on 16 vCPUs (AMD EPYC, Intel Xeon).", "r²SCAN response to a field in VASP, 3 runs (98 to 103 atoms): 1,963 to 3,987 s each on 16 vCPUs (AMD EPYC, Intel Xeon).", "r²SCAN response to a field in VASP (again, by damped steps, as the Born charges had missed their sum rule), 3 runs (98 to 103 atoms): 3,529 to 5,117 s each on 16 vCPUs (AMD EPYC).", "r²SCAN+rVV10 force constants in VASP, 3 runs (98 to 103 atoms): 1,251 to 1,649 s each on 16 vCPUs (AMD EPYC).", "r²SCAN+rVV10 elastic constants in VASP, 6 runs (98 to 103 atoms): 1,840 to 2,846 s each on 16 vCPUs (AMD EPYC, Intel Xeon).", "HSE06 levels in VASP, 4 runs (98 to 103 atoms): 379 to 516 s each on 16 vCPUs (AMD EPYC, Intel Xeon).", "r²SCAN optical spectrum in VASP, 4 runs (98 to 103 atoms): 1,086 to 1,592 s each on 16 vCPUs (AMD EPYC, Intel Xeon).", "r²SCAN response to a field in VASP, with no result: 11,146 s on 16 vCPUs (AMD EPYC)."]}